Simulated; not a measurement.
{"formula": "AgCu2PS4", "space_group": "Pmn2_1", "property": "second-order optical susceptibility", "method": {"name": "r²SCAN perturbation theory to third order, for the electrons at low frequency with the ions held", "program": "The DFT code, with our own scripts for the figures over directions", "known_error": "In our tests on 17 crystals with gaps over 1.5 eV in r²SCAN, a main entry was typically 15% from the one measured with infrared light and at worst 3 times it, in NaNO₂, and small entries were far rougher."}, "notes": ["The response has local fields but no excitons, and keeps r²SCAN's own gap, which is about 1.5 eV on its k-mesh, though a mesh can miss the band edges.", "d is half of χ⁽²⁾, in Voigt's notation with x, y and z along a, b and c. Symmetry, and Kleinman's at low frequency, gives the entries that aren't listed, and all change sign in the inverted crystal.", "A powder's d is Kurtz and Perry's root mean square over orientations, which ignores phase matching. The largest d is a size, without its sign.", "Where copper's 3d shell is filled, it lies too high in r²SCAN, which tends to make the gap far too narrow, so the electrons' response may be several times too large.", "The remaining notes are on the crystal's structure and ground state.", "r²SCAN puts Cu's and Ag's filled d levels too high, so such a compound's gap is typically 0.6 to 1.1 eV too narrow, and can close."], "values": {"powder_d_pm_per_V": 12.6, "largest_d_with_pump_and_harmonic_polarised_alike_pm_per_V": 21.2, "light_polarised_for_that_d": "along c", "d_pm_per_V": {"d33": -21.2, "d32": 15.2, "d31": 7.99}, "refractive_indices_for_light_polarised": {"along a": 2.766, "along b": 2.786, "along c": 2.842}, "miller_ratio_pm_per_V": 0.04}, "structure": {"cell": {"a": 7.633, "b": 6.267, "c": 6.176}, "sites": [["Ag", "2a", 0, 0.1486, 0], ["Cu", "4b", 0.2486, 0.3187, 0.5009], ["P", "2a", 0, 0.8129, 0.5085], ["S", "2a", 0, 0.1343, 0.5937], ["S", "2a", 0, 0.779, 0.174], ["S", "4b", 0.2204, 0.6622, 0.6333]], "relaxed_in": "r²SCAN", "starting_structure": "a calculated one from the Materials Project"}, "ground_state": {"method": "r²SCAN", "program": "dft", "energy_above_hull_meV_per_atom": 0, "magnetic_order": "none"}, "notes_on_the_results": {"notes": ["Miller's ratio is the powder's d over the cube of the mean linear susceptibility. The run bounds its own numerical error at 0.16 pm/V in an entry of d."]}, "run_times": {"this_property": ["r²SCAN DFPT Raman tensors and χ⁽²⁾ with their ground state (16 atoms, 48 k-points, 640-point k-mesh for the field's response in a reduced basis): 28 min on 16 vCPUs (AMD EPYC)."]}}